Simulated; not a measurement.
{"formula": "Y2Ru3Si5", "space_group": "P4/mnc", "property": "relaxed structure and formation energy", "method": {"name": "r²SCAN", "program": "dft", "known_error": "On alloys and other crystals with few anions or none in our tests, it missed measured formation enthalpies by 0.05 eV per atom and volumes by 1.5% on average. Its competing phases and elements may have used any of our builds. Put on one zero, their energies agreed within 0.13 meV per atom in nine of ten, but about one magnetic run in fifty ended in another state."}, "notes": ["A learned potential took the relaxation's first steps, and DFT finished it. No distortion of lower symmetry was looked for, except any that an order of spins or orbitals brings, so the crystal may be unstable against one.", "The hull is built from a list of measured and predicted phases of these elements, in the same method. Most of those were relaxed by a learned potential and then loosely by DFT, which in a few left the potential's cell as it was.", "In our tests the cohesive energies of 22 transition metals missed by 0.4 eV per atom on average, and a compound carries its elements' errors in proportion.", "The states at the Fermi level are averaged over about 0.1 eV.", "A label such as Ru1 counts that element's sites, in the structure's order.", "The formation energy is relative to hcp Y (ferromagnetic in r²SCAN, unlike the real metal; the moments lower that metal by about 40 meV per Y atom), hcp Ru and diamond Si."], "caution": "Some of these results are doubtful; see the notes after them.", "values": {"formation_energy_eV_per_atom": -0.897, "energy_above_hull_meV_per_atom": 0, "cohesive_energy_eV_per_atom": 5.94, "band_gap_eV": 0.0, "states_at_fermi_level_per_eV_per_atom": 0.24, "unenhanced_sommerfeld_coefficient_mJ_per_K2_per_mol_of_atoms": 0.56, "density_g_per_cm3": 6.43, "volume_Å3_per_atom": 16.05, "magnetic_order": "none", "dimensions_of_bonding": 3, "is_polar": false, "nearest_neighbours_Å": {"Ru–Si": 2.39, "Y–Si": 2.82}, "neighbours": {"Y": "9 Si at 2.82 to 3.14 Å and 4 Ru (2 at 3.15 and 2 at 3.25 Å)", "Ru1": "6 Si (4 at 2.39 and 2 at 2.62 Å), 2 Ru at 2.81 Å and 4 Y at 3.25 Å", "Ru2": "6 Si (3 at 2.45 and 3 at 2.46 Å), 2 Ru at 2.90 Å and 2 Y at 3.15 Å", "Si1": "4 Ru at 2.46 Å, 2 Si at 2.71 and 2.90 Å and 4 Y at 3.01 Å", "Si2": "3 Ru (2 at 2.45 and 1 at 2.62 Å), 4 Si (2 at 2.53 and 2 at 2.81 Å) and 4 Y (2 at 3.13 and 2 at 3.14 Å)", "Si3": "4 Ru (2 at 2.39, 1 at 2.45 and 1 at 2.46 Å), 2 Si at 2.53 Å and 3 Y (1 at 2.82 and 2 at 2.99 Å)"}, "shortest_distances_of_other_pairs_Å": {"Y–Y": 3.73}, "lowest_mixture_of_other_formulas": [{"formula": "YRuSi2", "space_group": "P2_1/m", "share_of_atoms": 0.6, "formation_energy_eV_per_atom": -0.899, "structure_is_by_analogy": true}, {"formula": "YRu2Si2", "space_group": "I4/mmm", "share_of_atoms": 0.25, "formation_energy_eV_per_atom": -0.97, "structure_is_from": "the Materials Project"}, {"formula": "RuSi2", "space_group": "Cmce", "share_of_atoms": 0.15, "formation_energy_eV_per_atom": -0.566, "structure_is_from": "the Materials Project"}], "energy_above_that_mixture_meV_per_atom": -30}, "structure": {"cell": {"a": 10.693, "c": 5.615}, "sites": [["Y", "8h", 0.0723, 0.2361, 0], ["Ru", "4d", 0, 0.5, 0.25], ["Ru", "8h", 0.3549, 0.625, 0], ["Si", "4e", 0, 0, 0.2586], ["Si", "8g", 0.1732, 0.6732, 0.25], ["Si", "8h", 0.1798, 0.4769, 0]], "relaxed_in": "r²SCAN", "before_relaxation": {"source": "a guess, made by putting other elements into another crystal's structure, and relaxing or resizing it with learned potentials", "space_group": "P4/mnc", "cell": {"a": 10.668, "c": 5.635}, "sites": [["Y", "8h", 0.0743, 0.2361, 0], ["Ru", "4d", 0, 0.5, 0.25], ["Ru", "8h", 0.3539, 0.6269, 0], ["Si", "4e", 0, 0, 0.2563], ["Si", "8g", 0.1749, 0.6749, 0.25], ["Si", "8h", 0.1789, 0.4779, 0]]}}, "notes_on_the_results": {"notes": ["Learned potentials relaxed some other structures of this formula and put them higher, and DFT didn't calculate them, so one may still be lower. The nearest is in space group Ibam, and is estimated to lie about 10 meV per atom higher.", "The relaxed crystal is itself among the listed phases, one built by analogy with a form of Sm₂Ru₃Si₅.", "No lower state came from starting with parallel or opposed spins."]}, "run_times": {"relaxation_and_ground_state": ["The learned potential PET-MAD, first guess at the structure, which DFT may not use (40 atoms): 15 s on 4 vCPUs (Intel Xeon).", "r²SCAN single point (40 atoms, 16 k-points, spin-polarised): 98 s on 4 vCPUs (Intel Xeon).", "r²SCAN single point, 10 runs: from 12 s (40 atoms, 72 k-points, spin-polarised, light settings) to 2.6 min (80 atoms, 36 k-points, spin-polarised, light settings) on 16 vCPUs, summing to 7.7 min.", "r²SCAN relaxation (40 atoms, 72 k-points, 6 steps): 45 s on 16 vCPUs (Intel Xeon).", "r²SCAN single point with band energies (40 atoms, 72 k-points, bands at 66 k-points): 65 s on 16 vCPUs (Intel Xeon).", "Together these used 2.7 vCPU-hours."]}}